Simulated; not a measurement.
{"formula": "Sc3AuC2", "space_group": "P6_3/mmc", "property": "band gap under pressure", "method": {"name": "r²SCAN, from cells of slightly less and more volume with the shape and atoms relaxed, at 0 K", "program": "dft", "known_error": "In our tests of r²SCAN on nine mostly stiff crystals without moments, the gap's dE/d ln V was on average 1.0 eV from the measured one and its dE/dP 7 meV per GPa, though a soft crystal's error per GPa can be many times that."}, "notes": ["The remaining notes are on the crystal's structure and ground state.", "In an intermetallic compound, boride, carbide or silicide of a transition metal, the gap in r²SCAN can be too wide as well as too narrow."], "caution": "Some of these results are doubtful; see the notes after them.", "values": {"gap_slope_with_pressure_meV_per_GPa": null, "gap_slope_with_log_volume_eV": null, "least_direct_gap_slope_with_log_volume_eV": null, "hydrostatic_bulk_modulus_GPa": 113}, "structure": {"cell": {"a": 3.382, "c": 18.927}, "sites": [["Sc", "2a", 0, 0, 0], ["Sc", "4f", "1/3", "2/3", 0.1312], ["Au", "2b", 0, 0, 0.25], ["C", "4f", "1/3", "2/3", 0.5762]], "relaxed_in": "r²SCAN", "starting_structure": "a calculated one from the Open Quantum Materials Database"}, "ground_state": {"method": "r²SCAN", "program": "dft", "energy_above_hull_meV_per_atom": 8, "band_gap_eV": 0.09, "band_gap_with_spin_orbit_eV": 0.0, "magnetic_order": "none"}, "notes_on_the_results": {"notes": ["With 1% less and more volume (steps of 0.01 in ln V), and the shape and atoms relaxed, the pressure changes by +1.15 and −1.10 GPa, which is a bulk modulus of 113 GPa. Each 1% of volume changes a by 0.30% and c by 0.40%.", "The r²SCAN gap falls under 0.05 eV, which counts as none, when squeezed, so no slope is given. From the squeezed cell to the stretched one, the conduction bands begin 0.049, 0.083 and 0.119 eV above the top of the valence bands.", "Spin–orbit coupling closes the gap in r²SCAN, so these values, which leave it out, may be far off.", "The remaining notes are on the crystal's structure and ground state.", "Spin–orbit coupling takes the ground state's density of states at the Fermi level from 0.00 to 0.12 per eV per atom."]}, "run_times": {"this_property": ["r²SCAN relaxation in a fixed cell, 5 runs (12 atoms, 242 k-points): from 5 s (2 steps) to 12 s (4 steps) on 16 vCPUs (AMD EPYC), summing to 42 s.", "r²SCAN single point with band energies, 3 runs (12 atoms, 162 k-points, bands at 79 k-points): 20 to 21 s each on 4 vCPUs (AMD EPYC), summing to 62 s.", "Together these used 15 vCPU-minutes."]}}